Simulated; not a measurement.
{"material": "amorphous Si₆₇La₃₃ oxide", "family": "silicate glasses and oxynitrides", "design": {"base": "Si", "second": "La", "second_percent": 33, "third": null, "third_percent": 0, "fourth": null, "fourth_percent": 0, "nitrogen": 0}, "nominal_atomic_percent": {"La": 11.64, "O": 64.73, "Si": 23.63}, "method": "One cell of this glass, which learned potentials quenched from the melt and DFT then relaxed. One cell's values scatter about the glass's. Springs kept the hot anions from pairing. So fast a quench leaves more disorder than a real glass has, and the composition may really crystallise or unmix. VASP then calculated the cells in r²SCAN+rVV10 at one k-point, without spin. A cell counts as relaxed if no force is over 0.15 eV/Å. A learned potential proposes how the ions follow a strain or a field, and directions in which it slides are pinned. That can leave one cell's modulus a fifth too high. The moduli are Voigt's averages, an upper bound. Neighbours are counted within 1.32 times the cation's usual distance to its three nearest anions, and their means are over the cations. The mean bond length averages each kind of bond's median. The formation energy is from the elements' crystals and molecules, whose runs had their own cutoff and k-meshes, with no correction. The electrons' responses are plain r²SCAN's. The spectrum is of independent electrons on a finer mesh, with the empty bands raised by HSE06's shift. Tauc's line is fitted where α is 30,000 to 200,000 per cm, and no gap is given where it ends well below the cells' lowest transitions. The index is at 633 nm, from ε∞ in a finite field, with that spectrum's dispersion.", "check_against_measurements": {"summary": "Against measurements on dense films and bulk glasses of oxides and oxynitrides, this method's mean error, and its root-mean-square error in a change, were: density 1% low and 5% (45 cases); Young's modulus 18% low and 21% (29 cases); index 1% high and 3% (34 cases); dielectric constant κ 3% low and 37% (76 cases); Tauc gap 13% low and 23% (31 cases, and 1 with no value). Over amorphous materials of all sorts, they were 1% high and 2% for 50 bond lengths, and 1% high and 13% for 53 coordination numbers. No formation energy or thermal conductivity was compared.", "properties": {"density": {"bar": "met", "least_change_taken_as_resolved": "12%"}, "Young's modulus": {"bar": "missed, with an error in a change of 21% (23% among films), against a bar of 11% and 64% for predicting no change", "least_change_taken_as_resolved": "26%"}, "refractive index": {"bar": "missed, with an error in a change of 4.1% among films, against a bar of 3.5% and 19% for predicting no change", "least_change_taken_as_resolved": "7%"}, "dielectric constant κ": {"bar": "missed, with an error in a change of 37% (45% among films), against a bar of 15% and 90% for predicting no change", "least_change_taken_as_resolved": "57%"}, "Tauc gap": {"bar": "missed, with an error in a change of 23%, against a bar of 9% and 39% for predicting no change", "least_change_taken_as_resolved": "26%"}, "mean bond length": {"bar": "missed, with an error in a change of 2.7% among films, against a bar of 2% and 22% for predicting no change", "least_change_taken_as_resolved": "4%"}, "mean coordination number": {"bar": "missed, with an error in a change of 13% (15% among films), against a bar of 10% and 69% for predicting no change", "least_change_taken_as_resolved": "17%"}}}, "known_limit": "In the comparison with measurements, five of nine films with much La or Zr had a calculated κ of 1.6 to 1.8 times the measured one, though two of LaLuO₃ had a third too little. So a rise in κ that comes from adding either may not be real.", "atoms_in_the_cell": {"La": 12, "O": 66, "Si": 24}, "density_g_per_cm3": 4.011, "youngs_modulus_gpa": 72.663, "mean_coordination": 5.0, "mean_bond_length_angstrom": 2.03, "formation_energy_ev_per_atom": -3.248, "bulk_modulus_gpa": 60.425, "shear_modulus_gpa": 27.956, "failures": [], "structure_from_the_learned_potential": {"cubic_cell_side_angstrom": 11.225, "positions_angstrom": {"La": [[3.162, 2.528, 11.202], [10.683, 3.054, 5.535], [3.455, 5.475, 4.193], [8.965, 9.635, 9.925], [10.899, 1.804, 10.142], [0.953, 9.511, 4.016], [8.448, 10.384, 5.628], [4.941, 5.009, 8.658], [6.585, 7.436, 0.834], [9.513, 4.613, 1.541], [5.243, 2.213, 6.061], [4.77, 10.003, 4.202]], "O": [[10.13, 6.14, 3.954], [5.111, 6.766, 10.16], [10.808, 9.124, 2.281], [1.04, 4.197, 8.328], [4.462, 1.364, 1.85], [11.112, 0.725, 2.701], [1.849, 2.406, 6.501], [10.749, 3.217, 3.168], [6.692, 1.262, 9.13], [2.308, 10.502, 8.197], [8.791, 10.735, 2.963], [1.779, 0.655, 10.377], [2.257, 7.042, 1.219], [7.184, 1.149, 6.496], [6.702, 6.998, 7.553], [7.991, 6.159, 2.577], [0.211, 6.52, 9.663], [6.523, 8.925, 5.586], [8.812, 4.071, 6.059], [3.888, 8.643, 0.174], [2.68, 7.118, 9.344], [3.577, 0.775, 5.208], [0.646, 8.285, 7.861], [10.414, 9.042, 5.78], [8.495, 5.287, 8.409], [7.965, 7.424, 9.935], [5.383, 10.008, 1.884], [6.83, 0.643, 0.962], [10.901, 6.457, 6.344], [0.258, 5.492, 1.458], [7.844, 2.89, 11.193], [9.364, 1.241, 4.697], [3.403, 4.533, 6.761], [1.235, 9.104, 10.202], [6.201, 3.278, 1.94], [3.314, 2.993, 8.772], [9.191, 0.609, 11.06], [4.838, 11.202, 8.023], [6.521, 3.821, 7.464], [4.743, 0.319, 10.742], [0.893, 0.266, 5.354], [8.645, 8.417, 3.634], [4.621, 7.259, 2.404], [8.823, 1.952, 2.074], [7.807, 6.65, 5.269], [9.214, 7.895, 7.801], [1.822, 2.141, 3.791], [1.033, 4.734, 4.938], [1.928, 4.835, 10.767], [4.62, 3.338, 4.001], [1.026, 2.416, 1.08], [2.84, 4.559, 1.965], [8.776, 2.56, 8.18], [4.324, 8.909, 8.76], [1.43, 7.204, 4.4], [11.022, 10.945, 9.111], [8.675, 11.049, 7.97], [5.24, 3.644, 10.68], [8.457, 8.941, 0.99], [2.911, 9.233, 2.718], [6.021, 1.2, 3.924], [7.175, 5.248, 0.354], [3.688, 9.473, 6.18], [10.589, 4.122, 10.371], [6.658, 9.97, 9.855], [5.106, 6.594, 5.452]], "Si": [[8.627, 6.799, 3.892], [7.839, 1.196, 7.972], [4.002, 7.9, 9.959], [3.748, 9.983, 7.674], [0.667, 2.2, 2.626], [2.395, 3.556, 7.565], [1.329, 10.607, 9.475], [10.606, 7.93, 6.914], [2.071, 1.307, 5.214], [9.55, 0.943, 3.142], [3.423, 8.085, 1.681], [9.24, 9.262, 2.342], [8.132, 1.46, 0.676], [5.321, 0.127, 1.069], [8.138, 3.985, 7.489], [1.817, 5.479, 1.141], [0.303, 6.155, 4.854], [6.518, 3.811, 0.413], [1.192, 7.759, 9.285], [0.597, 4.939, 9.778], [8.079, 6.859, 8.459], [5.348, 2.319, 2.969], [6.446, 7.314, 5.919], [5.73, 11.188, 9.43]]}}, "structure_relaxed_by_dft": {"cubic_cell_side_angstrom": 11.204, "positions_angstrom": {"La": [[3.192, 2.51, 11.153], [10.686, 3.014, 5.569], [3.45, 5.462, 4.205], [8.948, 9.62, 9.904], [10.904, 1.791, 10.228], [0.98, 9.511, 4.039], [8.437, 10.371, 5.61], [4.941, 5.057, 8.601], [6.565, 7.441, 0.847], [9.47, 4.629, 1.57], [5.199, 2.186, 6.08], [4.774, 9.957, 4.173]], "O": [[10.106, 6.158, 3.94], [5.122, 6.778, 10.125], [10.795, 9.078, 2.337], [1.026, 4.18, 8.306], [4.433, 1.326, 1.849], [11.107, 0.732, 2.682], [1.899, 2.417, 6.484], [10.714, 3.193, 3.182], [6.676, 1.257, 9.1], [2.282, 10.508, 8.134], [8.798, 10.733, 2.969], [1.821, 0.654, 10.349], [2.244, 7.021, 1.183], [7.156, 1.145, 6.469], [6.682, 6.999, 7.579], [7.938, 6.149, 2.61], [0.211, 6.507, 9.647], [6.504, 8.929, 5.611], [8.842, 4.101, 6.036], [3.861, 8.641, 0.157], [2.694, 7.076, 9.302], [3.558, 0.728, 5.187], [0.656, 8.266, 7.838], [10.406, 9.023, 5.761], [8.476, 5.275, 8.407], [7.976, 7.413, 9.946], [5.374, 9.943, 1.854], [6.804, 0.629, 0.973], [10.884, 6.429, 6.334], [0.266, 5.444, 1.476], [7.81, 2.876, 11.156], [9.347, 1.253, 4.701], [3.386, 4.577, 6.751], [1.271, 9.086, 10.168], [6.157, 3.24, 1.922], [3.341, 3.008, 8.74], [9.159, 0.588, 11.053], [4.816, 11.181, 7.967], [6.513, 3.826, 7.409], [4.729, 0.3, 10.704], [0.85, 0.323, 5.359], [8.583, 8.42, 3.643], [4.595, 7.252, 2.399], [8.799, 1.964, 2.067], [7.799, 6.654, 5.305], [9.201, 7.877, 7.788], [1.851, 2.151, 3.78], [1.022, 4.702, 4.916], [1.917, 4.806, 10.741], [4.614, 3.297, 4.021], [1.054, 2.43, 1.084], [2.865, 4.549, 1.963], [8.763, 2.563, 8.128], [4.283, 8.906, 8.719], [1.438, 7.184, 4.398], [11.002, 10.933, 9.132], [8.67, 11.031, 7.944], [5.228, 3.663, 10.629], [8.449, 8.937, 1.0], [2.892, 9.228, 2.697], [6.0, 1.138, 3.912], [7.155, 5.247, 0.388], [3.641, 9.425, 6.127], [10.553, 4.091, 10.349], [6.632, 9.927, 9.8], [5.096, 6.593, 5.473]], "Si": [[8.594, 6.799, 3.913], [7.828, 1.197, 7.943], [3.994, 7.897, 9.925], [3.715, 9.965, 7.616], [0.685, 2.216, 2.628], [2.397, 3.575, 7.554], [1.342, 10.593, 9.444], [10.589, 7.906, 6.896], [2.073, 1.313, 5.202], [9.548, 0.972, 3.141], [3.398, 8.071, 1.662], [9.225, 9.252, 2.361], [8.098, 1.455, 0.677], [5.3, 0.1, 1.055], [8.133, 3.993, 7.45], [1.822, 5.447, 1.136], [0.301, 6.132, 4.838], [6.495, 3.809, 0.405], [1.207, 7.734, 9.259], [0.579, 4.92, 9.759], [8.074, 6.849, 8.468], [5.329, 2.279, 2.97], [6.433, 7.317, 5.946], [5.71, 11.154, 9.383]]}}, "run_times": ["melt and quench on the learned potential PET-MAD-S 1.6 (with VASP's single points, to correct its pressure), 6 runs (102 atoms): 5,631 to 14,073 s each on 4 vCPUs (AMD EPYC).", "r²SCAN+rVV10 relaxation in VASP, 6 runs (102 atoms): 323 to 3,874 s each on 16 vCPUs (AMD EPYC, Intel Xeon).", "r²SCAN response to a field in VASP, 4 runs (102 atoms): 1,627 to 2,665 s each on 16 vCPUs (AMD EPYC, Intel Xeon).", "r²SCAN+rVV10 force constants in VASP, 4 runs (102 atoms): 712 to 2,065 s each on 16 vCPUs (AMD EPYC, Intel Xeon).", "r²SCAN+rVV10 elastic constants in VASP, 6 runs (102 atoms): 995 to 2,264 s each on 16 vCPUs (AMD EPYC, Intel Xeon).", "HSE06 levels in VASP, 4 runs (102 atoms): 183 to 311 s each on 16 vCPUs (AMD EPYC).", "r²SCAN optical spectrum in VASP, 4 runs (102 atoms): 774 to 1,125 s each on 16 vCPUs (AMD EPYC, Intel Xeon).", "r²SCAN response to a field in VASP (again, by damped steps, as the Born charges had missed their sum rule) (102 atoms): 2,260 s on 16 vCPUs (AMD EPYC)."]}